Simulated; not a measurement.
{"defect": "interstitial O", "place": "2.4 Å into the amorphous SiO₂ from interface 1, Si(001) under SiO₂", "stack": "SiO₂ on Si(001) (model 3)", "series": ["interstitial O beside site 153 in a stack of SiO₂ on Si(001) (model 3), and in stacks of the same bonding, by the channel's share of Ge", "interstitial O beside site 153 in a stack of SiO₂ on Si(001) (model 3), and in stacks of the same bonding, by the stack's biaxial strain"], "model": "The clean cell has 208 atoms and is 10.9 × 10.9 Å in the plane. It repeats 18 Å of Si and 12 Å of amorphous SiO₂, with no vacuum. In the plane the Si has r²SCAN's lattice constant (a = 5.444 Å). The film is one small, fully bonded network of about 2.2 g/cm³, which stands in for the glass. The channel's atoms with one, two and three bonds to O number 2, 5 and 2 at interface 1, and 2, 5 and 0 at interface 2. The cell is one of 48 networks that were annealed by switching bonds under a model of springs, with six H atoms on chosen sorts of site. The learned potential PET-MAD relaxed the lowest, and r²SCAN chose among eight for a low energy, a clean gap, a small field in the channel and a usual density. The cell was aged until 47 anneals and pushes with PET-MAD proposed nothing that r²SCAN put 0.01 eV lower. r²SCAN then relaxed its atoms and its period. A real interface has many local structures, and this is only one. The disorder of so small a cell leaves a built-in field of about 0.5 V/nm in the film, in HSE06, which shifts its levels with depth.", "method": "Plane-wave PAW DFT in our DFT code, with waves that fade out about a cutoff of 510 eV and end at 561, the one k-point (¼, ¼, ¼) and 0.01 eV of Gaussian smearing. The meta-GGA r²SCAN and the screened hybrid HSE06 each relaxed all the atoms, at a fixed lattice. The learned potential PET-MAD, which knows no charge, relaxed 151 starts near this site and proposed 20 forms. Rough neutral single points, and then the relaxed states' orbitals, suggested which charges could be stable with the Fermi level between about -1.6 and 2.7 eV on HSE06's scale below. No charge past ±4 was tried, nor past ±2 in a cell that differs from the clean one only by an O atom or an added H. r²SCAN relaxed the likeliest forms, and some that were built by rule, with the charge +2, +1, 0, −1 or −2. In each charge that it held, it also relaxed any new form among the lowest two that another learned potential found from those forms and 32 or more distortions. That search had two rounds, whose starts and forms are counted together, repeats included. The second had more and other distortions, and handed up to twice as many forms to r²SCAN. HSE06 relaxed the lowest of them and further starts, with the charge +1, 0, −1 or −2. Each charge's lowest state was then solved again, in every functional, with a free spin and a search for lower electronic states. A charge counts only if it stays at the defect. Its periodic images are removed by this study's own solution of Komsa and Pasquarello's model, with a Gaussian charge and a fitted dipole between layers of calculated permittivity, lined up at the far atoms. As a check, HSE06 relaxed each state again in a cell of twice the area, without that search. A layer's band edges are calculated apart, in the same functional on a k-mesh, and lined up by the potential at its inner atoms. They are the bulk material's, and lack a thin layer's confinement, though a monolayer's are those of the lone sheet. A crystal's have r²SCAN's shift from spin–orbit coupling, which nothing else has, and a glass's lie in the tails of its bands. No energy has vibrations or temperature.", "known_errors": "Against 10 measured levels of dangling bonds at Si and SiC under SiO₂, HSE06 was 0.58 eV off on average (28% of the gap). That failed our check, as it did no better between like cases than predicting no change. On Si its +1/0 levels were on average 0.31 eV too low (28%), and its 0/−1 levels 0.13 eV too high (12%). On SiC those of a C adatom over a second-layer C, which may not be the measured centre, were 2.01 eV too high (62%). Against 46 measured levels of main-group defects in bulk crystals, placed in the middle of such stacks' channels, HSE06 gave a value for 43, and was 0.13 eV off on average (7% of the gap). That missed our marks, but beat predicting no change between like cases. Against 24 measured levels of transition metals placed likewise, HSE06 was 0.18 eV off on average (13% of the gap). That passed our check. Against 9 measured levels in insulators, which are less surely assigned, HSE06 gave a value for 7, and was 0.54 eV off on average (8% of the insulator's calculated gap), mostly too low. That missed our marks, but beat predicting no change between like cases. Against 36 measured valence offsets at insulators, HSE06 was 0.73 eV off on average (36% of their size), mostly too low. That missed our marks, but beat predicting no change between like cases. HSE06's isotropic hyperfine couplings were a median of 22% from 9 measured ones. That missed our marks, but beat predicting no change between like cases. This stack's HSE06 barrier for holes from Si into amorphous SiO₂, as a mean over its interfaces, is 0.69 eV (15%) under the median of 4 laboratories' measurements. This stack's HSE06 barrier for electrons from the valence edge of Si into amorphous SiO₂, as a mean over its interfaces, is 0.55 eV (13%) under the median of 2 laboratories' measurements. A 4×4 k-mesh moved r²SCAN's formation energies of seven defects by up to 0.03 eV (about 1%) in a stack on Si that is 12 Å wide, and a Si vacancy's by 0.18 eV (about 5%) in one of 11 Å. The search for forms had one round unless the method says two, and it can miss a lower one, above all in a glass. After one round, a harder search put some charge over 0.1 eV lower in r²SCAN in 18 of 70 random defects, by 0.55 eV on average (19% of those formation energies) and up to 1.3. After two, a third round did so in 8 of 50 others, by 0.47 eV on average (23% of those formation energies) and up to 1.0. A state with fewer than two unpaired electrons had our DFT code's light search for lower electronic states, and its standard one lowered none of 180 such states. In 139 defects, VASP's r²SCAN levels on the same structures differed by 0.02 eV on average (0.8% of the first layer's HSE06 gap).", "notes": ["In HSE06's charge 0 and −1 the added atom has displaced one of the stack's own, which leaves O201 or O159 as the interstitial. ", "The defect may have further levels in its own layer's wider gap, since a charge whose orbital lies in the bands of Si can't be kept on it here.", "In charge −1 it lies 3.1 Å into the amorphous SiO₂ from interface 2, Si(001) under SiO₂.", "In charge −2 it lies 5.7 Å into the amorphous SiO₂ from interface 2, Si(001) under SiO₂."], "conventions": "Edges, levels and orbitals count from each functional's own valence edge of Si, where that layer comes nearest to the defect. A formation energy has the Fermi level there, and exchanges atoms with O₂ molecules. Atoms keep their numbers in the clean stack. The near atoms' places count from the defect's centre, with z across the layers. Each is at its periodic image nearest that, so a bond may cross the cell's edge. An IAO charge is an atom's charge in our DFT code's intrinsic atomic orbitals. A distortion includes any shift of whole layers against each other, which so small a cell can exaggerate.", "band_edges_eV": {"HSE06": {"Si": {"valence": 0.0, "conduction": 1.13}, "amorphous SiO₂": {"valence": -3.8, "conduction": 3.68}}, "HISS": {"Si": {"valence": 0.0, "conduction": 1.41}, "amorphous SiO₂": {"valence": -4.29, "conduction": 4.25}}, "TASK": {"Si": {"valence": 0.0, "conduction": 1.0}, "amorphous SiO₂": {"valence": -3.59, "conduction": 4.9}}, "r²SCAN": {"Si": {"valence": 0.0, "conduction": 0.76}, "amorphous SiO₂": {"valence": -3.21, "conduction": 3.15}}, "G₀W₀ from HSE06, in the bulk crystal, on HSE06's scale, with no like correction to the defect's levels": {"known_error": "G₀W₀'s edges aren't shown to be better than the hybrids'. It has no vertex terms or vibrations, its gap of Si is 1.41 eV, or 26% over the 1.12 measured at room temperature, and a start from r²SCAN made seven crystals' gaps 6 to 15% narrower.", "Si": {"conduction": 0.86}}}, "charge_transition_levels": [{"charges": "0/−1", "against Si": {"in the gap": ["HSE06", "HISS", "r²SCAN"], "under the valence edge": ["TASK"]}, "in_HSE06": {"both_charges_can_be_the_lowest": true, "mass_weighted_distortion_angstrom_root_u": 13.3, "note": "The two charges differ in their bonds, so the distortion and any relaxation energy include that rebonding, which may have a barrier.", "from the edges of Si, eV": {"under_conduction": 0.65}, "from the edges of amorphous SiO₂, eV": {"over_valence": 4.27, "under_conduction": 3.2}, "eV in a cell of twice the area": 0.48}}, {"charges": "−1/−2", "against Si": {"in the gap": ["HSE06", "TASK", "r²SCAN"], "over the conduction edge": ["HISS"]}, "in_HSE06": {"both_charges_can_be_the_lowest": true, "mass_weighted_distortion_angstrom_root_u": 6.6, "note": "The two charges differ in their bonds, so the distortion and any relaxation energy include that rebonding, which may have a barrier.", "from the edges of Si, eV": {"under_conduction": 0.1}, "from the edges of amorphous SiO₂, eV": {"over_valence": 4.83, "under_conduction": 2.65}}}], "U = E(q+1) + E(q−1) − 2E(q), in eV, by q": {"−1": {"r²SCAN": 0.7}}, "charge_states": [{"charge": "0", "in_HSE06": {"net_spin_moment_mu_B": 0, "atoms": [{"atom": "O209", "bonds_angstrom": {"Si137": 1.614, "Si118": 1.615}, "bond_angles_degrees": [147.5], "iao_charge": -0.93}, {"atom": "Si118", "bonds_angstrom": {"O176": 1.599, "O209": 1.615, "O194": 1.622, "O159": 1.625}, "bond_angles_degrees": [107.2, 109.0, 109.4, 109.5, 109.9, 111.8], "iao_charge": 1.86, "iao_charge_in_the_clean_stack": 1.86}, {"atom": "O153", "bonds_angstrom": {"O201": 1.448, "Si137": 1.661}, "bond_angles_degrees": [108.2], "iao_charge": -0.5, "iao_charge_in_the_clean_stack": -0.92}, {"atom": "Si137", "bonds_angstrom": {"O198": 1.601, "O209": 1.614, "O193": 1.615, "O153": 1.661}, "bond_angles_degrees": [107.9, 108.2, 108.4, 109.4, 110.4, 112.5], "iao_charge": 1.86, "iao_charge_in_the_clean_stack": 1.85}, {"atom": "O201", "bonds_angstrom": {"O153": 1.448, "Si125": 1.667}, "bond_angles_degrees": [105.1], "iao_charge": -0.48, "iao_charge_in_the_clean_stack": -0.91}], "new_bonds_angstrom": {"Si118–O209": 1.62, "Si137–O209": 1.61, "O153–O201": 1.45}, "broken_bonds_angstrom": {"Si118–O153": 3.77, "Si137–O201": 2.52}, "largest_move_of_a_host_atom_angstrom": {"within 5 Å": 2.24, "beyond": 0.36}, "included_correction_for_periodic_images_eV": 0.0, "near_atoms_angstrom": {"O209": [0.0, 0.0, 0.0], "Si137": [-0.86, -1.28], "Si118": [1.12, 0.25, 1.14], "O194": [1.34, -1.17, 1.9], "O176": [2.49, 0.46], "O193": [-2.43, -0.89], "O198": [-1.88, -0.32, -1.82], "O159": [0.62, 1.41, 2.15], "O153": [0.65, -0.67, -2.49], "O143": [-1.94, 1.81, 2.05], "Si140": [2.56, 2.29], "O201": [-0.01, -3.6], "O164": [-3.33, -0.45, 1.63], "O180": [-2.26, -2.81, 1.02], "Si132": [-1.31, -3.57], "O179": [1.89, 2.75, -2.09], "Si117": [-2.85, 0.68, -2.64], "Si125": [0.53, -0.83, -4.95]}}, "change of HSE06's formation energy in a cell of twice the area, eV": -0.01, "higher_forms_without_the_electronic_search": {"r²SCAN": [{"eV_higher": 0.33, "net_spin_moment_mu_B": 0, "new_bonds_angstrom": {"O153–O209": 1.47}, "broken_bonds_angstrom": {"Si118–O153": 2.52}}, {"eV_higher": 0.42, "net_spin_moment_mu_B": 0, "new_bonds_angstrom": {"O206–O209": 1.48}, "broken_bonds_angstrom": {"Si135–O206": 2.47}}, {"net_spin_moment_mu_B": 0, "new_bonds_angstrom": {"O153–O209": 1.47}, "broken_bonds_angstrom": {"Si137–O153": 2.57}}]}}, {"charge": "−1", "in_HSE06": {"atoms": [{"atom": "O209", "bonds_angstrom": {"Si118": 1.58, "Si140": 1.754}, "bond_angles_degrees": [143.7], "iao_charge": -0.9}, {"atom": "O159", "bonds_angstrom": {"Si140": 1.661}, "iao_charge": -0.58, "iao_charge_in_the_clean_stack": -0.93}, {"atom": "Si118", "bonds_angstrom": {"O209": 1.58, "O176": 1.608, "O153": 1.628, "O194": 1.644}, "bond_angles_degrees": [106.2, 106.7, 106.8, 107.9, 112.5, 116.3], "iao_charge": 1.83, "iao_charge_in_the_clean_stack": 1.86}], "new_bonds_angstrom": {"Si118–O209": 1.58, "Si140–O209": 1.75}, "broken_bonds_angstrom": {"Si118–O159": 2.89}, "largest_move_of_a_host_atom_angstrom": {"within 5 Å": 1.35, "beyond": 0.27}, "hirshfeld_spins": {"O159": 0.81}, "hyperfine_couplings_MHz": [{"atom": "O159", "isotope": "O-17", "isotropic": -42.5, "principal_values": [-312.4, 90.9, 94.0]}, {"atom": "O209", "isotope": "O-17", "isotropic": -18.5, "principal_values": [-64.8, 4.6, 4.8]}, {"atom": "Si140", "isotope": "Si-29", "isotropic": 45.2, "principal_values": [43.3, 45.9, 46.5]}, {"atom": "O170", "isotope": "O-17", "isotropic": -25.8, "principal_values": [-38.1, -19.8, -19.5]}], "localised_orbitals": [{"eV": -2.31, "spin": "up", "share_on_the_near_atoms": 0.64, "largest_shares": {"O209": 0.24, "O143": 0.13, "O163": 0.08, "O170": 0.07}}, {"eV": -2.23, "spin": "up", "share_on_the_near_atoms": 0.67, "largest_shares": {"O209": 0.26, "O159": 0.19, "O170": 0.11}}], "included_correction_for_periodic_images_eV": 0.14, "near_atoms_angstrom": {"O153": [0.78, -0.38, -0.73], "Si118": [1.17, 0.15, 0.76], "O209": [0.09, 1.24, 1.13], "Si137": [-0.34, -1.01, -1.68], "O198": [-1.75, -0.2, -1.7], "O194": [1.25, -1.16, 1.75], "O176": [2.65, 0.76, 0.66], "O193": [-0.57, -2.53, -1.16], "O201": [0.15, -0.87, -3.22], "Si140": [-0.34, 2.46, 2.32], "O143": [-1.92, 1.9, 2.33], "O180": [-2.1, -2.74, 0.96], "O164": [-3.2, -0.41, 1.71], "O159": [0.9, 3.16], "Si132": [-1.27, -3.57, -0.15], "Si117": [-2.77, -2.55], "O179": [1.85, 2.73, -2.21]}}, "change of HSE06's formation energy in a cell of twice the area, eV": 0.01, "higher_forms_without_the_electronic_search": {"r²SCAN": [{"eV_higher": 0.06, "new_bonds_angstrom": {"Si118–O209": 1.59, "Si137–O209": 1.75}, "broken_bonds_angstrom": {"Si118–O153": 2.98}}]}}, {"charge": "−2", "formation_energy_eV": {"HSE06": 2.76, "HISS": 3.24, "r²SCAN": 1.93}, "in_HSE06": {"net_spin_moment_mu_B": 0, "atoms": [{"atom": "O209", "bonds_angstrom": {"Si118": 1.661, "Si140": 1.732}, "bond_angles_degrees": [97.4], "iao_charge": -0.97}], "largest_move_of_a_host_atom_angstrom": {"within 5 Å": 0.76, "beyond": 0.17}, "localised_orbitals": [{"eV": -0.27, "spin": "both", "share_on_the_near_atoms": 0.98, "largest_shares": {"O209": 0.5, "O159": 0.32}}, {"spin": "both", "share_on_the_near_atoms": 0.98, "largest_shares": {"O159": 0.43}}], "near_atoms_angstrom": {"O153": [0.74, -0.31, -0.54], "Si118": [0.97, 1.01], "O209": [-0.24, 1.57, 0.6], "Si137": [-0.31, -0.89, -1.55], "O194": [1.16, -1.04, 1.77], "O198": [-1.79, -0.2, -1.67], "O176": [2.53, 0.97, 0.65], "O193": [-2.47, -1.2], "O159": [0.84, 1.33, 2.58], "O201": [0.2, -0.74, -3.12], "Si140": [-0.37, 2.38, 2.13], "O180": [-2.11, -2.67, 0.93], "O143": [-1.98, 1.88, 2.35], "Si132": [-1.24, -3.5, -0.16], "O164": [-3.29, -0.41, 1.72], "Si117": [-2.8, 0.71, -2.5], "O179": [1.86, 2.76, -2.23]}}, "change of HSE06's formation energy in a cell of twice the area, eV": 0.01, "higher_forms_without_the_electronic_search": {"r²SCAN": [{"eV_higher": 0.31, "net_spin_moment_mu_B": 0, "new_bonds_angstrom": {"Si140–O209": 1.67, "Si141–O209": 1.76}}]}}], "to_add_to_HSE06's_formation_energies_eV": {"with O from amorphous SiO₂ that is in equilibrium with the element Si": 4.29}, "charges_tried_and_not_held": {"HSE06": {"+1": "a hole lay in the stack's own filled states, wholly or in part"}, "r²SCAN": {"+2": "a hole lay in the stack's own filled states, wholly or in part", "+1": "a hole lay in the stack's own filled states, wholly or in part"}}, "agreement_of_the_functionals": {"formation_energies_of_one_sign": "3 of 3"}, "run_times": ["r²SCAN relaxation in our DFT code, 19 runs (208 to 209 atoms): 37 to 288 s each on 16 vCPUs (AMD EPYC, AMD EPYC 9755, Intel Xeon).", "search of the defect's forms with the learned potential PET-MAD, 2 runs (209 atoms): 524 to 829 s each on 16 vCPUs (AMD EPYC).", "r²SCAN single point with a search for lower states in our DFT code, 4 runs (208 to 209 atoms): 67 to 206 s each on 16 vCPUs (AMD EPYC, Intel Xeon, Intel Xeon 6975P-C).", "r²SCAN rough single points on the proposed forms in our DFT code, 6 runs (209 atoms): 33 to 110 s each on 16 vCPUs (AMD EPYC, AMD EPYC 9755, Intel Xeon).", "relaxations with a learned potential, and not DFT, 6 runs (209 atoms): 5 to 12 s each on one shared H100.", "HSE06 relaxation in our DFT code, 2 runs (208 to 416 atoms): 17 to 32 s each on one H200.", "HSE06 single point with a search for lower states in our DFT code (208 atoms): 27 s on one H200.", "HSE06 relaxation in our DFT code, 4 runs (209 atoms): 237 to 1,085 s each on 16 vCPUs (AMD EPYC 9755, Intel Xeon).", "HSE06 single point with a search for lower states in our DFT code, 3 runs (209 atoms): 1,179 to 2,482 s each on 16 vCPUs (Intel Xeon 6975P-C, Intel Xeon Platinum 8259CL).", "HISS single point with a search for lower states in our DFT code, 3 runs (209 atoms): 823 to 1,910 s each on 16 vCPUs (AMD EPYC, Intel Xeon).", "HISS single point with a search for lower states in our DFT code (208 atoms): 50 s on one H200.", "TASK single point with a search for lower states in our DFT code, 4 runs (208 to 209 atoms): 72 to 416 s each on 16 vCPUs (AMD EPYC, Intel Xeon).", "HSE06 relaxation in our DFT code, 3 runs (417 atoms): 416 to 1,150 s each on 32 vCPUs (AMD EPYC)."]}